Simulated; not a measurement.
{"formula": "ZnBeSi2N4", "space_group": "I-4", "property": "point defect", "of": {"defect": "Zn on Be's site"}, "method": {"name": "HSE06 supercell at one k-point, with the atoms held where r²SCAN left them after a search in PBEsol, and corrected for its size", "program": "VASP 6.6.1, with our DFT code for the band gap and the permittivities, and pydefect 0.10.1 for the correction"}, "notes": ["Charges from +2 to −2 were calculated, in a supercell of 96 atoms whose images lie 9.9 Å apart. There, at one mean-value k-point, away from Γ, VASP relaxed 14 defect structures with PBEsol, and then, with r²SCAN, the best at each charge that the defect held. A relaxation stops, often at its first step in the second functional, once it is predicted to gain under 4 meV more in the first or 8 meV in the second, and that gain is counted. One that runs out of steps may have up to 50 meV left. The size correction (after Kumagai and Oba) uses a static permittivity of 8.7 to 9.1 by axis.", "An electron that might trap itself beside it wasn't sought. Only the nearest neighbours are listed, so longer bonds may be left out.", "The remaining notes are on the crystal's structure and ground state.", "The gap in r²SCAN is typically 20 to 30% too narrow, by our tests."], "caution": "Some of these results are doubtful; see the notes after them.", "structure": {"cell": {"a": 4.24, "c": 8.256}, "sites": [["Zn", "2a", 0, 0, 0], ["Be", "2c", 0, 0.5, 0.25], ["Si", "2b", 0, 0, 0.5], ["Si", "2d", 0, 0.5, 0.75], ["N", "8g", 0.219, 0.2311, 0.6336]], "relaxed_in": "r²SCAN", "starting_structure": "a calculated one from the Open Quantum Materials Database"}, "values": {"host_band_gap_eV": 4.79, "stable_charges": null, "transition_levels": [{"charges": "+1/0", "above_valence_band_eV": null, "below_conduction_band_eV": null}]}, "ground_state": {"method": "r²SCAN", "program": "our DFT code", "energy_above_hull_meV_per_atom": 51, "magnetic_order": "none"}, "notes_on_the_results": {"notes": ["VASP then ran HSE06 on three of the defect's structures and on the perfect cell, with the atoms held. Those are the states that were stable in r²SCAN or might become so, and the hybrid hasn't tested any other charge. The valence-band top is the perfect cell's highest level, moved by r²SCAN's step from its k-point to the true top, and the gap of 4.8 eV is HSE06's by our DFT code.", "The study in r²SCAN has these doubts. At a charge of +1 no opposite charge draws the hole, and the perfect crystal may trap one about as deeply, as it did in about half of our other such cases. So that charge's energy and levels aren't settled. Whether a charge more positive than 0 is stable isn't known, since that turns on an energy that this method can't give. The hybrid ran only on its structures, so a level beside a charge of +1 isn't settled here either.", "A carrier is widely spread in the hybrid. In so small a cell its exchange with itself and the size correction then make its level too deep, so that isn't settled.", "As the Fermi level rises through the gap, the defect's charge seems to go from +1 to 0. (+1/0) isn't settled, and came out 0.02 eV above the valence-band top and 4.76 eV below the conduction-band bottom. No negative state was found to be stable in the gap.", "Counting from the valence-band top, the study from r²SCAN's energies, in the same gap, has (+1/0) at 0.29 eV. That study's energy at a charge of +1 isn't plain r²SCAN's, whose self-interaction tends to spread a carrier. The trapped hole's energy is taken from its orbital, as calculated in the same structure without that carrier. Not all of that study's levels are settled.", "At a charge of 0, it has 4 N at 2.00 Å, where Be had 4 N at 1.82 Å. At a charge of +1, with one unpaired electron and 42% of the atoms' spin on five N, it has 4 N at 1.99 Å, where Be had 4 N at 1.82 Å.", "At a charge of +1 a carrier has a wide orbital, which in so small a cell gains up to 0.15 eV too much by exchange with itself, so it may be bound that much less.", "HSE06 often makes so wide a gap too narrow, by a few tenths of an eV or, in the widest, by over 2 eV, so levels may lie further from one edge or both than is given, and one just inside the true gap may be missed."], "on_the_method": {"known_error": "This sort of defect wasn't checked systematically, but donors' levels deeper than 0.1 eV were 0.3 eV from measured ones on average, and anion vacancies' 0.5 eV."}}, "run_times": {"this_property": ["Our DFT code, r²SCAN single point (8 atoms, 128 k-points): 6 s on 4 vCPUs (Intel Xeon Platinum 8259CL).", "Our DFT code, HSE06 single point with band energies (8 atoms, 75 k-points, bands at 3 k-points): 19 s on 16 vCPUs (AMD EPYC).", "Our DFT code, r²SCAN single point with band energies (8 atoms, 245 k-points, bands at 4 k-points): 7 s on 4 vCPUs (AMD EPYC).", "Our DFT code, r²SCAN DFPT Γ-point phonons, permittivity and Born charges with their ground state (8 atoms, 128 k-points, further k-points of its own for the field's response): 12 s on 16 vCPUs (AMD EPYC).", "pydefect, finite-size charge corrections, 17 runs: 2 to 4 s each on 4 vCPUs, summing to 48 s.", "Its runs, timed or not, include those on the perfect crystal, and the semilocal search for the defect's structures."]}}